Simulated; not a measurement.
{"formula": "Cu2CdSnTe2S2", "space_group": "I-42m", "property": "random alloy", "of": {"alloy": "Cu2CdSn(Te1-xSx)4", "x": 0.5}, "method": {"name": "r²SCAN+rVV10 on a special quasirandom cell of 80 atoms, at 0 K and without the entropy of mixing; the gap is HSE06's without spin–orbit coupling, self-consistent on one k-point, plus what a dense mesh adds in the end members, and with degenerate band edges averaged", "program": "The DFT code, and icet 4.0 for the arrangement", "known_error": "In our tests on 80 compounds of Cu or Ag, HSE06 missed the measured gap by 0.35 eV on average, and was usually too narrow; in 15 alloys, mostly of tetrahedral semiconductors, its bowing was 0.2 eV off on average."}, "notes": ["The distances are means over each shared site's 4 nearest atoms.", "Coordinates of k are in the reciprocal axes of the conventional cell."], "structure": {"cell": {"a": 5.871, "c": 11.601}, "sites": [["Cu", "4d", 0, 0.5, 0.25], ["Cd", "2a", 0, 0, 0], ["Sn", "2b", 0, 0, 0.5], [{"Te": 0.5, "S": 0.5}, "8i", 0.2453, 0.2453, 0.3588]], "relaxed_in": "r²SCAN+rVV10", "starting_structure": "one between the relaxed Cu2CdSnTe4 and Cu2CdSnS4, both begun in the structure of Cu2CdSnTe4, which is a calculated one from the Materials Project"}, "values": {"band_gap_eV": 0.77, "band_gap_with_spin_orbit_eV": 0.72, "gap_type": "direct", "valence_top_at": "Γ", "conduction_bottom_at": "Γ", "gaps_to_the_conduction_edge_at_other_points_eV": {"zone-boundary point k = (0.5, 0.5, 0)": 1.12}, "bowing_at_this_x_eV": 0.5, "bowing_with_spin_orbit_eV": 0.25, "end_members_gaps_in_this_structure_eV": {"Cu2CdSnTe4": 0.71, "Cu2CdSnS4": 1.09}, "mixing_energy_meV_per_atom": 31.9, "interaction_parameter_eV_per_shared_site": 0.255, "formation_energy_eV_per_atom": -0.352, "density_g_per_cm3": 5.63, "volume_Å3_per_atom": 24.99, "volume_above_vegards_law_percent": -0.3, "mean_nearest_neighbour_distances_Å": {"Cu–Te": 2.58, "Cu–S": 2.3, "Cd–Te": 2.8, "Cd–S": 2.57, "Sn–Te": 2.76, "Sn–S": 2.48}}, "ground_state": {"method": "r²SCAN+rVV10", "program": "dft", "energy_above_hull_meV_per_atom": 45}, "notes_on_the_results": {"notes": ["The gap with spin–orbit coupling is HSE06's, less the 0.05 eV that the coupling takes from r²SCAN+rVV10's gap in this cell.", "Among measured and predicted phases the hull is of Cu3SnS4 (I-42m), CdTe (F-43m), Cu5Sn2Te7 (C2) and SnTe (Fm-3m), and lies 13 meV per atom below the end members in this structure, from which the mixing energy is taken.", "The structure is the supercell's average, in Cu2CdSnTe4's symmetry, and the atoms lie up to 0.43 Å from its sites. A learned potential took the relaxation's first steps, and DFT finished it.", "The formation energy is relative to fcc Cu, hcp Cd, grey Sn, orthorhombic S₈ and trigonal Te."]}, "run_times": {"this_property": ["r²SCAN+rVV10 single point, 6 runs (8 atoms): from 6 s (75 k-points, light settings) to 16 s (36 k-points, spin-polarised) on 4 vCPUs (AMD EPYC), summing to 62 s.", "r²SCAN+rVV10 relaxation (8 atoms, 75 k-points, 5 steps): 17 s on 4 vCPUs (AMD EPYC).", "r²SCAN+rVV10 single point with band energies, 3 runs (8 atoms, 5×5×5 k-mesh): from 8 s (bands at 7 k-points) to 16 s (bands at 61 k-points) on 4 vCPUs (AMD EPYC), summing to 35 s.", "r²SCAN+rVV10+SOC single point with band energies (8 atoms, 75 k-points, bands at 8 k-points): 18 s on 16 vCPUs (AMD EPYC).", "r²SCAN+rVV10+SOC single point with density of states (8 atoms, 75 k-points, 600-point k-mesh for the density of states): 4.4 min on 4 vCPUs (Intel Xeon 6975P-C).", "The learned potential PET-MAD, first guess at the structure, which DFT may not use (8 atoms): 10 s on 4 vCPUs (Intel Xeon).", "r²SCAN+rVV10 single point, 7 runs (8 atoms): from 6 s (256 k-points) to 26 s (80 k-points) on 4 vCPUs (AMD EPYC), summing to 93 s.", "r²SCAN+rVV10 relaxation (8 atoms, 147 k-points, 5 steps): 19 s on 4 vCPUs (AMD EPYC).", "r²SCAN+rVV10 relaxation (80 atoms, 2×2×2 k-mesh, 5 steps): 1.9 min on 16 vCPUs (AMD EPYC).", "r²SCAN+rVV10 single point with band energies, 5 runs (8 atoms): from 8 s (10 k-points, bands at 3 k-points) to 22 s (147 k-points, bands at 90 k-points) on 4 vCPUs (AMD EPYC), summing to 68 s.", "r²SCAN+rVV10 single point with band energies (80 atoms, 1 k-point, bands at 2 k-points): 24 s on 16 vCPUs (AMD EPYC).", "The learned potential PET-MAD, relaxations of the shaken end members, with the choice of their supercell (80 atoms): 51 s on 4 vCPUs (Intel Xeon).", "HSE06 single point with band energies, 4 runs (8 atoms, bands at 3 k-points): from 18 s (75 k-points) to 29 s (5×5×5 k-mesh) on 16 vCPUs (AMD EPYC), summing to 88 s.", "icet and the learned potential PET-MAD, search for a special quasirandom structure, and its relaxation to start DFT from (80 atoms): 60 s on 4 vCPUs (Intel Xeon).", "r²SCAN+rVV10+SOC single point with band energies, 2 runs (8 atoms, 10 k-points, bands at 3 k-points): 17 to 29 s each on 4 vCPUs (AMD EPYC).", "r²SCAN+rVV10+SOC single point with band energies (80 atoms, 1 k-point, bands at 1 k-point): 79 s on 16 vCPUs (AMD EPYC).", "HSE06 single point with unfolded bands (80 atoms, 1 k-point, bands at 2 k-points): 24 min on 32 vCPUs (AMD EPYC).", "Together these used 15 vCPU-hours.", "Of these, the runs added for a random alloy's supercell (methods run: r²SCAN+rVV10, a learned potential, HSE06, r²SCAN+rVV10+SOC) used 15 vCPU-hours.", "A calculation may also rest on runs that weren't added for it.", "Its runs, timed or not, include those on its pure end members."]}}